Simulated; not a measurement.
{"formula": "BaZnF4", "space_group": "Cmc2_1", "property": "the electronic and static permittivities, Born charges and optical vibrations at Γ", "method": {"name": "the dielectric response, starting from the crystal as relaxed in RPBE", "program": "our DFT code", "run_in": "RPBE", "as_run": ["Our DFT code calculated the response to a field and the vibrations at Γ by perturbation theory in RPBE, for the relaxed crystal."], "by_quantity": ["birefringence: RPBE, of the electrons alone, at long wavelengths; in size", "refractive index: RPBE, of the electrons alone, at long wavelengths"], "in_general": "Perturbation theory gives the electronic permittivity and, except in most magnets, the Born charges. Where it can't take the ground state's functional, another stands in. Harmonic vibrations give the ions' part. Against measurements, r²SCAN's electronic permittivity was typically 5% off (HSE06's 2%), at worst 31% high or 66% low, and the top frequency 3%. Across 120 crystals, r²SCAN's static permittivity was typically 4% off below 20, and 21% above. Our DFT code gives the electrons' response and force constants. A repeat uses VASP. Our own scripts take slopes where runs give only forces or Berry phases, impose symmetry and sum rules, find the modes, and apply Gonze and Lee's formulas."}, "notes": ["Our DFT code calculated the response to a field and the vibrations at Γ by perturbation theory in RPBE, for the relaxed crystal."], "structure": {"cell": {"a": 4.282, "b": 15.352, "c": 6.07}, "sites": [["Ba", "4a", 0, 0.1518, 0], ["Zn", "4a", 0, 0.4157, 0.0454], ["F", "4a", 0, 0.0803, 0.5727], ["F", "4a", 0, 0.303, 0.2364], ["F", "4a", 0, 0.3395, 0.7711], ["F", "4a", 0, 0.4688, 0.3836]], "relaxed_in": "RPBE", "starting_structure": "a measured one from the Crystallography Open Database"}, "values": {"electronic_permittivity": 2.41, "static_permittivity": 15.9, "refractive_index": 1.551, "birefringence": 0.042, "lowest_optical_vibration_at_Γ_in_cm⁻¹": 45, "highest_vibration_at_Γ_without_the_longitudinal_shift_in_cm⁻¹": 412, "highest_vibration_at_Γ_with_the_longitudinal_shift_in_cm⁻¹": 428}, "notes_on_the_results": {"notes": ["Electronic permittivity ε∞, with the ions held: 2.47 along a, 2.33 along b and 2.42 along c, with a mean of 2.41. Well below the gap and above the vibrations, the mean gives a refractive index of 1.551, and the birefringence is 0.042.", "Born charges in e, as means over directions: Ba +2.63 (principal values +2.27, +2.77 and +2.83), Zn +2.30, F1 −1.23 (principal values −1.76, −1.13 and −0.79), F2 −1.25, F3 −1.23 (principal values −1.50, −1.24 and −0.97), F4 −1.21 (principal values −1.62, −1.00 and −1.00). For a shift and a field along c they are +2.64, +2.35, −1.08, −1.21, −1.45 and −1.26.", "Static permittivity, with the ions free and the cell held: 13.5 along a, 21.4 along b and 12.8 along c, with a mean of 15.9. Of the 13.5 that the ions add to the mean, 4.42 comes from the vibration at 45 cm⁻¹ (kinetic energy 55% Ba and 35% F), 2.35 from that at 146 cm⁻¹ (64% F and 35% Zn) and 1.95 from that at 114 cm⁻¹ (51% F, 29% Ba and 20% Zn). The polar vibrations' mean frequency, weighted by what each adds and taken over inverse squares, is 69 cm⁻¹.", "Optical vibrations at Γ, without the longitudinal shift, run from 45 to 412 cm⁻¹, and number 33. The lowest one's kinetic energy is 55% Ba and 35% F, and the highest one's 96% F. With the field that a long polar wave brings, the highest frequency in any direction is 428 cm⁻¹, and that vibration's kinetic energy is 85% F and 15% Zn."]}, "run_times": {"this_calculation": ["Our DFT code, RPBE DFPT Γ-point phonons, permittivity and Born charges with their ground state (12 atoms, 48 k-points): 82 s on 16 vCPUs (AMD EPYC)."]}}